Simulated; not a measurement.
{"formula": "W12SiB6", "space_group": "Im-3", "property": "relaxed structure and formation energy", "method": {"name": "r²SCAN", "program": "dft", "known_error": "On alloys and other crystals with few anions or none in our tests, it missed measured formation enthalpies by 0.05 eV per atom and volumes by 1.5% on average. Its competing phases and elements may have used any of our builds. Put on one zero, their energies agreed within 0.13 meV per atom in nine of ten, but about one magnetic run in fifty ended in another state."}, "notes": ["A learned potential took the relaxation's first steps, and DFT finished it. No distortion of lower symmetry was looked for, except any that an order of spins or orbitals brings, so the crystal may be unstable against one.", "The values with spin–orbit coupling rest on a further run, with no atom moved. All the others leave it out.", "The hull is built from a list of measured and predicted phases of these elements, in the same method. Most of those were relaxed by a learned potential and then loosely by DFT, which in a few left the potential's cell as it was.", "In our tests the cohesive energies of 22 transition metals missed by 0.4 eV per atom on average, and a compound carries its elements' errors in proportion.", "The states at the Fermi level are averaged over about 0.1 eV.", "The formation energy is relative to bcc W, diamond Si and α-rhombohedral B.", "Our list of phases has no other structure of this formula, so none was compared."], "values": {"formation_energy_eV_per_atom": -0.164, "energy_above_hull_meV_per_atom": 116, "cohesive_energy_eV_per_atom": 7.4, "band_gap_eV": 0.0, "states_at_fermi_level_per_eV_per_atom": 0.46, "unenhanced_sommerfeld_coefficient_mJ_per_K2_per_mol_of_atoms": 1.08, "density_g_per_cm3": 16.32, "volume_Å3_per_atom": 12.31, "magnetic_order": "none", "formation_energy_with_spin_orbit_eV_per_atom": -0.155, "band_gap_with_spin_orbit_eV": 0.0, "states_at_fermi_level_with_spin_orbit_per_eV_per_atom": 0.5, "dimensions_of_bonding": 3, "is_polar": false, "nearest_neighbours_Å": {"B–B": 1.72, "W–B": 2.23, "W–Si": 2.71}, "neighbours": {"W": "4 B (1 at 2.23, 2 at 2.33 and 1 at 2.81 Å), 1 Si at 2.71 Å and 10 W at 2.83 to 3.20 Å", "Si": "12 W at 2.71 Å [icosahedron]", "B": "1 B at 1.72 Å and 8 W (2 at 2.23, 4 at 2.33 and 2 at 2.81 Å)"}, "lowest_mixture_of_other_formulas": [{"formula": "W2B", "space_group": "I4/mcm", "share_of_atoms": 0.474, "formation_energy_eV_per_atom": -0.266, "structure_is_from": "the Materials Project"}, {"formula": "W5SiB2", "space_group": "I4/mcm", "share_of_atoms": 0.421, "formation_energy_eV_per_atom": -0.272, "structure_is_by_analogy": true}, {"formula": "WB", "space_group": "I4_1/amd", "share_of_atoms": 0.105, "formation_energy_eV_per_atom": -0.379, "structure_is_from": "the Materials Project"}], "energy_above_that_mixture_meV_per_atom": 116}, "structure": {"cell": {"a": 7.763}, "sites": [["W", "24g", 0, 0.1878, 0.294], ["Si", "2a", 0, 0, 0], ["B", "12e", 0.111, 0, 0.5]], "relaxed_in": "r²SCAN", "before_relaxation": {"source": "a calculated one from the Alexandria database", "space_group": "Im-3", "cell": {"a": 7.814}, "sites": [["W", "24g", 0, 0.1879, 0.295], ["Si", "2a", 0, 0, 0], ["B", "12e", 0.1109, 0, 0.5]]}}, "notes_on_the_results": {"notes": ["No lower state came from starting with parallel spins."]}, "run_times": {"relaxation_and_ground_state": ["The learned potential PET-MAD, first guess at the structure, which DFT may not use (19 atoms): 11 s on 4 vCPUs (AMD EPYC).", "r²SCAN single point, 4 runs (19 atoms): from 10 s (6×6×6 k-mesh, light settings) to 18 s (6×6×6 k-mesh, spin-polarised, light settings) on 4 vCPUs (AMD EPYC), summing to 50 s.", "r²SCAN single point (19 atoms, 8×8×8 k-mesh): 10 s on 16 vCPUs (Intel Xeon).", "r²SCAN relaxation (19 atoms, 6×6×6 k-mesh, 6 steps): 7 s on 16 vCPUs (Intel Xeon).", "r²SCAN single point with band energies (19 atoms, 6×6×6 k-mesh, bands at 57 k-points): 14 s on 16 vCPUs (Intel Xeon).", "r²SCAN single point with density of states (19 atoms, 5×5×5 k-mesh, 10×10×10 k-mesh for the density of states): 13 s on 16 vCPUs (Intel Xeon).", "r²SCAN+SOC single point with density of states (19 atoms, 5×5×5 k-mesh, 10×10×10 k-mesh for the density of states): 29 s on 16 vCPUs (Intel Xeon).", "Together these used 24 vCPU-minutes."]}}